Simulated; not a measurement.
{"formula": "Sc3Co6P5", "space_group": "Pmmn", "property": "relaxed structure and formation energy", "method": {"name": "r²SCAN", "program": "dft", "known_error": "On magnetic metals in our tests, it missed measured formation enthalpies by 0.08 eV per atom and volumes by 2% on average. Its competing phases and elements may have used any of our builds. Put on one zero, their energies agreed within 0.13 meV per atom in nine of ten, but about one magnetic run in fifty ended in another state."}, "notes": ["A learned potential took the relaxation's first steps, and DFT finished it. No distortion of lower symmetry was looked for, except any that an order of spins or orbitals brings, so the crystal may be unstable against one.", "The hull is built from a list of measured and predicted phases of these elements, in the same method. Most of those were relaxed by a learned potential and then loosely by DFT, which in a few left the potential's cell as it was.", "In our tests the cohesive energies of 22 transition metals missed by 0.4 eV per atom on average, and a compound carries its elements' errors in proportion.", "The states at the Fermi level are averaged over about 0.1 eV.", "A label such as Sc1 counts that element's sites, in the structure's order.", "The formation energy is relative to hcp Sc (ferromagnetic in r²SCAN, unlike the real metal; the moments lower that metal by about 40 meV per Sc atom), ferromagnetic fcc Co (lower in r²SCAN than its usual form) and black P (measured enthalpies usually start from red P or else from white P, which lies higher).", "Our list of phases has no other structure of this formula, so none was compared.", "r²SCAN puts the magnetic metals Cr, Fe and Co too low in energy beside many of their compounds, so one that has been made can seem unstable, most of all where that element is among its competing phases. In our tests, the formation energies of CoSb, Co₂P, Zr₂Co, HfCo₂, FeGe, FeSi and Cr₃Si lay about 0.1 to 0.2 eV per atom above measured ones, but those of Pt's alloys with Cr or Fe (CrPt₃, FePt, FePt₃ and Fe₃Pt) lay about as far below.", "r²SCAN can give a metal moments that are too large, or that the real one lacks, and can choose the wrong order."], "structure": {"origin_choice": 2, "cell": {"a": 3.61, "b": 11.228, "c": 8.837}, "sites": [["Sc", "2a", 0.25, 0.25, 0.2423], ["Sc", "4e", 0.25, 0.5925, 0.2543], ["Co", "2b", 0.25, 0.75, 0.0139], ["Co", "2b", 0.25, 0.75, 0.5215], ["Co", "4e", 0.25, 0.0804, 0.4895], ["Co", "4e", 0.25, 0.5543, 0.905], ["P", "2a", 0.25, 0.25, 0.6191], ["P", "4e", 0.25, 0.1307, 0.9755], ["P", "4e", 0.25, 0.5773, 0.6539]], "relaxed_in": "r²SCAN", "before_relaxation": {"source": "a calculated one from the Alexandria database", "space_group": "Pmmn", "origin_choice": 2, "cell": {"a": 3.601, "b": 11.272, "c": 8.91}, "sites": [["Sc", "2a", 0.25, 0.25, 0.2392], ["Sc", "4e", 0.25, 0.5911, 0.2536], ["Co", "2b", 0.25, 0.75, 0.0147], ["Co", "2b", 0.25, 0.75, 0.5181], ["Co", "4e", 0.25, 0.0816, 0.4904], ["Co", "4e", 0.25, 0.5555, 0.9045], ["P", "2a", 0.25, 0.25, 0.6288], ["P", "4e", 0.25, 0.1307, 0.9725], ["P", "4e", 0.25, 0.578, 0.6563]]}}, "values": {"formation_energy_eV_per_atom": -0.946, "energy_above_hull_meV_per_atom": 48, "cohesive_energy_eV_per_atom": 5.04, "band_gap_eV": 0.0, "states_at_fermi_level_per_eV_per_atom": 0.51, "unenhanced_sommerfeld_coefficient_mJ_per_K2_per_mol_of_atoms": 1.19, "density_g_per_cm3": 5.97, "volume_Å3_per_atom": 12.79, "magnetic_order": "ferrimagnetic", "kind_of_order_is_decided_in_this_method": true, "net_moment_μB_per_formula_unit": 0.29, "dimensions_of_bonding": 3, "is_polar": false, "nearest_neighbours_Å": {"Co–P": 2.17, "Sc–P": 2.71}, "neighbours": {"Sc1": "6 P (2 at 2.71 and 4 at 2.80 Å), 10 Co (2 at 2.76, 4 at 2.90 and 4 at 3.13 Å) and 2 Sc at 3.61 Å [distorted ScP₆ trigonal prism; 1 more P at 3.33 Å]", "Sc2": "6 P (4 at 2.75 and 2 at 2.76 Å), 8 Co at 2.76 to 3.12 Å and 3 Sc (1 at 3.54 and 2 at 3.61 Å) [ScP₆ trigonal prism; 2 more P at 3.51 to 3.54 Å]", "Co1": "4 P at 2.25 Å, 2 Co at 2.40 Å and 4 Sc (2 at 2.76 and 2 at 2.90 Å)", "Co2 and Co3": "4 P at 2.19 to 2.29 Å, 4 Co at 2.56 to 2.63 Å and 4 Sc at 2.76 to 2.95 Å [CoP₄ tetrahedron, angles 107 to 118°]", "Co4": "4 P (1 at 2.17, 1 at 2.23 and 2 at 2.26 Å), 3 Co (1 at 2.40 and 2 at 2.75 Å) and 5 Sc (2 at 2.82, 1 at 3.12 and 2 at 3.13 Å) [CoP₄ tetrahedron, angles 103 to 115°]", "P1": "4 Co (2 at 2.19 and 2 at 2.22 Å) and 4 Sc at 2.76 Å", "P2": "5 Co (1 at 2.17, 2 at 2.25 and 2 at 2.26 Å) and 3 Sc (1 at 2.71 and 2 at 2.75 Å)", "P3": "5 Co at 2.21 to 2.29 Å and 4 Sc (2 at 2.75 and 2 at 2.80 Å)"}, "lowest_mixture_of_other_formulas": [{"formula": "ScCo5P3", "space_group": "Pnma", "share_of_atoms": 0.643, "formation_energy_eV_per_atom": -0.786, "structure_is_from": "the Materials Project"}, {"formula": "ScCoP", "space_group": "Pnma", "share_of_atoms": 0.214, "formation_energy_eV_per_atom": -1.15, "structure_is_from": "the Materials Project"}, {"formula": "ScP", "space_group": "Fm-3m", "share_of_atoms": 0.143, "formation_energy_eV_per_atom": -1.693, "structure_is_from": "the Materials Project"}], "energy_above_that_mixture_meV_per_atom": 48}, "notes_on_the_results": {"notes": ["Through its 6 P, Sc1 shares edges with 4 Sc and 10 Co, and corners with 8 Sc (Sc–P–Sc 136 to 144°) and 10 Co. Through its 6 P, Sc2 shares faces with 2 Sc, edges with 2 Sc and 8 Co, and corners with 6 Sc (Sc–P–Sc 132 to 144°) and 12 Co. Through its 4 P, each Co shares edges with 4 to 5 Sc and 3 to 4 Co, and corners with 3 to 8 Sc and 6 to 10 Co (Co–P–Co 106 to 148°)."]}, "run_times": {"relaxation_and_ground_state": ["The learned potential PET-OMat, first guess at the structure, which DFT may not use (28 atoms): 12 s on 4 vCPUs (AMD EPYC).", "r²SCAN single point, with its SCF unconverged (28 atoms, 32 k-points, spin-polarised): 15 min on 4 vCPUs (Intel Xeon).", "r²SCAN single point, 19 runs (spin-polarised): from 77 s to 13 min (both of those: 28 atoms, 96 k-points, light settings) on 16 vCPUs, summing to 1.7 h.", "r²SCAN relaxation, 5 runs: from 39 s (28 atoms, 120 k-points, 7 steps) to 2.1 min (56 atoms, 60 k-points, spin-polarised, 8 steps) on 16 vCPUs, summing to 7.4 min.", "r²SCAN single point, 63 runs: from 15 s to 3.4 min (both of those: 28 atoms, 96 k-points, spin-polarised, light settings) on 16 vCPUs, summing to 65 min.", "r²SCAN single point with band energies (28 atoms, 240 k-points, bands at 137 k-points, spin-polarised): 54 s on 16 vCPUs (AMD EPYC).", "Together these used 47 vCPU-hours."]}}